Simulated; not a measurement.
{"formula": "Co7Ge", "space_group": "Pmm2", "property": "relaxed structure and formation energy", "method": {"name": "r²SCAN", "program": "dft", "known_error": "On magnetic metals in our tests, it missed measured formation enthalpies by 0.08 eV per atom and volumes by 2% on average. Its competing phases and elements may have used one too. Put on one zero, their energies agreed within 0.13 meV per atom in nine of ten, but about one magnetic run in fifty ended in another state."}, "notes": ["A learned potential took the relaxation's first steps, and DFT finished it. No distortion of lower symmetry was looked for, except any that an order of spins or orbitals brings, so the crystal may be unstable against one.", "The hull is built from a list of measured and predicted phases of these elements, in the same method. Most of those were relaxed by a learned potential and then loosely by DFT, which in a few left the potential's cell as it was.", "In our tests the cohesive energies of 22 transition metals missed by 0.4 eV per atom on average, and a compound carries its elements' errors in proportion.", "The states at the Fermi level are averaged over about 0.1 eV.", "A label such as Co1 counts that element's sites, in the structure's order.", "The formation energy is relative to ferromagnetic fcc Co (lower in r²SCAN than its usual form) and diamond Ge.", "Our list of phases has no other structure of this formula, so none was compared.", "r²SCAN puts the magnetic metals Cr, Fe and Co too low in energy beside many of their compounds, so one that has been made can seem unstable, most of all where that element is among its competing phases. In our tests, the formation energies of CoSb, Co₂P, Zr₂Co, HfCo₂, FeGe, FeSi and Cr₃Si lay about 0.1 to 0.2 eV per atom above measured ones, but those of Pt's alloys with Cr or Fe (CrPt₃, FePt, FePt₃ and Fe₃Pt) lay about as far below.", "r²SCAN can give a metal moments that are too large, or that the real one lacks, and can choose the wrong order."], "values": {"formation_energy_eV_per_atom": 0.028, "energy_above_hull_meV_per_atom": 54, "cohesive_energy_eV_per_atom": 4.59, "band_gap_eV": 0.0, "states_at_fermi_level_per_eV_per_atom": 0.66, "unenhanced_sommerfeld_coefficient_mJ_per_K2_per_mol_of_atoms": 1.57, "density_g_per_cm3": 9.15, "volume_Å3_per_atom": 11.01, "magnetic_order": "ferromagnetic", "kind_of_order_is_decided_in_this_method": true, "net_moment_μB_per_formula_unit": 11.97, "dimensions_of_bonding": 3, "is_polar": true, "nearest_neighbours_Å": {"Co–Co": 2.45, "Co–Ge": 2.48}, "neighbours": {"Co1": "12 Co at 2.48 to 2.52 Å [anticuboctahedron]", "Co2": "2 Ge at 2.48 Å and 10 Co at 2.49 to 2.52 Å [anticuboctahedron]", "Co3": "2 Ge at 2.49 Å and 10 Co (4 at 2.49 and 6 at 2.50 Å) [anticuboctahedron]", "Co4": "10 Co at 2.47 to 2.52 Å and 2 Ge at 2.51 Å [anticuboctahedron]", "Co5": "10 Co at 2.45 to 2.53 Å and 2 Ge at 2.51 and 2.52 Å [anticuboctahedron]", "Ge": "12 Co at 2.48 to 2.52 Å [anticuboctahedron]"}, "lowest_mixture_of_other_formulas": [{"formula": "Co", "share_of_atoms": 0.75}, {"formula": "CoGe", "space_group": "Pnma", "share_of_atoms": 0.25, "formation_energy_eV_per_atom": -0.104, "structure_is_by_analogy": true}], "energy_above_that_mixture_meV_per_atom": 54}, "structure": {"cell": {"a": 4.069, "b": 4.979, "c": 4.346}, "sites": [["Co", "1a", 0, 0, 0], ["Co", "1b", 0, 0.5, -0.0079], ["Co", "1c", 0.5, 0, 0.6666], ["Co", "2g", 0, 0.248, 0.4938], ["Co", "2h", 0.5, 0.2456, 0.1666], ["Ge", "1d", 0.5, 0.5, 0.6674]], "relaxed_in": "r²SCAN", "before_relaxation": {"source": "a calculated one, made by putting other elements into a structure from the Materials Project or the Crystallography Open Database and relaxing it with the learned potential PET-OMat", "space_group": "Pmm2", "cell": {"a": 4.046, "b": 5.023, "c": 4.363}, "sites": [["Co", "1a", 0, 0, 0], ["Co", "1b", 0, 0.5, 0.0021], ["Co", "1c", 0.5, 0, 0.6704], ["Co", "2g", 0, 0.2459, 0.4965], ["Co", "2h", 0.5, 0.2446, 0.1674], ["Ge", "1d", 0.5, 0.5, 0.6679]]}}, "run_times": {"relaxation_and_ground_state": ["The learned potential PET-OMat, first guess at the structure, which DFT may not use (8 atoms): 16 s on 4 vCPUs (AMD EPYC).", "r²SCAN single point, 9 runs (8 atoms): from 10 s (360 k-points, light settings) to 65 s (360 k-points, spin-polarised, light settings) on 4 vCPUs (AMD EPYC), summing to 4.6 min.", "r²SCAN single point, 21 runs (spin-polarised): from 14 s to 49 s (both of those: 16 atoms, 180 k-points, light settings) on 16 vCPUs, summing to 8.6 min.", "r²SCAN relaxation, 6 runs (spin-polarised): from 21 s (8 atoms, 420 k-points, 6 steps) to 97 s (16 atoms, 224 k-points, 8 steps) on 16 vCPUs (AMD EPYC), summing to 4.0 min.", "r²SCAN single point, with its SCF unconverged, 9 runs (8 atoms, 360 k-points, spin-polarised, light settings): 4.7 to 7.1 min each on 4 vCPUs (AMD EPYC), summing to 49 min.", "r²SCAN single point, 14 runs (spin-polarised, light settings): from 39 s to 5.7 min (both of those: 16 atoms, 180 k-points) on 16 vCPUs (AMD EPYC), summing to 30 min.", "r²SCAN single point (8 atoms, 360 k-points, spin-polarised, light settings): 1.8 min on 4 vCPUs (AMD EPYC).", "r²SCAN single point with band energies (8 atoms, 1,008 k-points, bands at 420 k-points, spin-polarised): 45 s on 16 vCPUs (AMD EPYC).", "Together these used 15 vCPU-hours."]}}